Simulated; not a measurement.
{"formula": "NbAg4Zn5", "space_group": "P4/mmm", "property": "relaxed structure and formation energy", "method": {"name": "r²SCAN", "program": "dft", "known_error": "On alloys and other crystals with few anions or none in our tests, it missed measured formation enthalpies by 0.05 eV per atom and volumes by 1.5% on average. Its competing phases and elements may have used any of our builds. Put on one zero, their energies agreed within 0.13 meV per atom in nine of ten, but about one magnetic run in fifty ended in another state."}, "notes": ["A learned potential took the relaxation's first steps, and DFT finished it. No distortion of lower symmetry was looked for, except any that an order of spins or orbitals brings, so the crystal may be unstable against one.", "The hull is built from a list of measured and predicted phases of these elements, in the same method. Most of those were relaxed by a learned potential and then loosely by DFT, which in a few left the potential's cell as it was.", "In our tests the cohesive energies of 22 transition metals missed by 0.4 eV per atom on average, and a compound carries its elements' errors in proportion.", "The states at the Fermi level are averaged over about 0.1 eV.", "A label such as Ag1 counts that element's sites, in the structure's order.", "The formation energy is relative to bcc Nb, fcc Ag and hcp Zn.", "Our list of phases has no other structure of this formula, so none was compared."], "values": {"formation_energy_eV_per_atom": -0.051, "energy_above_hull_meV_per_atom": 53, "cohesive_energy_eV_per_atom": 2.58, "band_gap_eV": 0.0, "states_at_fermi_level_per_eV_per_atom": 0.3, "unenhanced_sommerfeld_coefficient_mJ_per_K2_per_mol_of_atoms": 0.72, "density_g_per_cm3": 9.06, "volume_Å3_per_atom": 15.6, "magnetic_order": "none", "dimensions_of_bonding": 3, "is_polar": false, "nearest_neighbours_Å": {"Ag–Zn": 2.75, "Nb–Zn": 2.82}, "neighbours": {"Nb": "8 Zn at 2.82 Å and 4 Nb at 2.89 Å [cuboctahedron]", "Ag1": "8 Zn (4 at 2.75 and 4 at 2.76 Å) and 4 Ag at 2.89 Å [cuboctahedron]", "Ag2": "8 Zn at 2.76 Å and 4 Ag at 2.89 Å [cuboctahedron]", "Zn1": "8 Ag at 2.76 Å and 4 Zn at 2.89 Å [cuboctahedron]", "Zn2": "4 Ag at 2.76 Å, 4 Nb at 2.82 Å and 4 Zn at 2.89 Å [cuboctahedron]", "Zn3": "8 Ag (4 at 2.75 and 4 at 2.76 Å) and 4 Zn at 2.89 Å [cuboctahedron]"}, "shortest_distances_of_other_pairs_Å": {"Nb–Ag": 3.78}, "lowest_mixture_of_other_formulas": [{"formula": "Ag2Zn", "space_group": "P-62m", "share_of_atoms": 0.6, "formation_energy_eV_per_atom": -0.038, "structure_is_from": "Alexandria"}, {"formula": "NbZn3", "space_group": "Pm-3m", "share_of_atoms": 0.4, "formation_energy_eV_per_atom": -0.203, "structure_is_from": "the Materials Project"}], "energy_above_that_mixture_meV_per_atom": 53}, "structure": {"cell": {"a": 2.894, "c": 18.629}, "sites": [["Nb", "1a", 0, 0, 0], ["Ag", "2g", 0, 0, 0.2029], ["Ag", "2g", 0, 0, 0.4007], ["Zn", "1d", 0.5, 0.5, 0.5], ["Zn", "2h", 0.5, 0.5, 0.1038], ["Zn", "2h", 0.5, 0.5, 0.3015]], "relaxed_in": "r²SCAN", "before_relaxation": {"source": "a calculated one from the Alexandria database", "space_group": "P4/mmm", "cell": {"a": 2.889, "c": 19.432}, "sites": [["Nb", "1a", 0, 0, 0], ["Ag", "2g", 0, 0, 0.2002], ["Ag", "2g", 0, 0, 0.4], ["Zn", "1d", 0.5, 0.5, 0.5], ["Zn", "2h", 0.5, 0.5, 0.1013], ["Zn", "2h", 0.5, 0.5, 0.2994]]}}, "notes_on_the_results": {"notes": ["No lower state came from starting with parallel or opposed spins."]}, "run_times": {"relaxation_and_ground_state": ["The learned potential PET-MAD, first guess at the structure, which DFT may not use (10 atoms): 17 s on 4 vCPUs (AMD EPYC).", "r²SCAN single point, 9 runs: from 9 s (10 atoms, 196 k-points, light settings) to 29 s (20 atoms, 98 k-points, spin-polarised, light settings) on 4 vCPUs (AMD EPYC), summing to 2.2 min.", "r²SCAN single point, 3 runs (20 atoms, spin-polarised, light settings): from 11 s (144 k-points) to 13 s (98 k-points) on 16 vCPUs (AMD EPYC), summing to 35 s.", "r²SCAN relaxation (10 atoms, 242 k-points, 6 steps): 24 s on 4 vCPUs (AMD EPYC).", "r²SCAN single point with band energies (10 atoms, 392 k-points, bands at 155 k-points): 12 s on 16 vCPUs (AMD EPYC).", "Together these used 24 vCPU-minutes."]}}